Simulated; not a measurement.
{"formula": "Y2AgAl8", "space_group": "P4/mmm", "property": "Bader charges", "method": {"name": "r²SCAN, with Bader's analysis of the density", "program": "our DFT code", "known_error": "In our tests on over 100 crystals, our DFT code's and VASP's mean charges of an element differed by 0.01 e in the median, and by about 0.3 e at most, in perchlorates, where our DFT code's match a calculation with all the electrons."}, "notes": ["Sites are numbered by element in the order of the structure's list, and are given only where an element's atoms differ by 0.05 e or more.", "A Bader charge is not an oxidation state: in a salt it's usually smaller, and in an alloy it also counts how the atoms share the space.", "Our own script averages the atoms' charges, and gives any maximum of the density on a bond between two like atoms of a non-metal or metalloid to those atoms.", "Electrons between the atoms, as in an electride, count as an atom's unless the density has a maximum there."], "values": {"mean_charges_e": {"Y": 1.27, "Ag": -2.75, "Al": 0.03}, "charges_of_unlike_sites_e": {"Al1": -0.46, "Al2": -0.28, "Al3": 0.42}, "mean_basin_volumes_Å3": {"Y": 15.7, "Ag": 31.1, "Al": 18.3}}, "structure": {"cell": {"a": 4.325, "c": 11.185}, "sites": [["Y", "2g", 0, 0, 0.3145], ["Ag", "1a", 0, 0, 0], ["Al", "2e", 0, 0.5, 0.5], ["Al", "2h", 0.5, 0.5, 0.3065], ["Al", "4i", 0, 0.5, 0.131]], "relaxed_in": "r²SCAN", "starting_structure": "a calculated one from the Alexandria database"}, "ground_state": {"method": "r²SCAN", "program": "our DFT code", "energy_above_hull_meV_per_atom": 72, "magnetic_order": "none"}, "run_times": {"this_property": ["Our DFT code, r²SCAN single point with Bader charges (11 atoms, 384 k-points): 11 s on 4 vCPUs (AMD EPYC)."]}}